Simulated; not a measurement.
{"formula": "BaYCuCoO5", "space_group": "P4mm", "property": "dielectric response", "method": {"name": "r²SCAN+U (U = 2.3 eV on Co) finite displacements for the vibrations and the Born charges, by forces and Berry phases, and HSE06 perturbation theory for the electronic permittivity, at 0 K, in its magnetic order", "program": "dft", "known_error": "In our tests of this method on magnetic insulators in which HSE06 gave a value, most of them with a U, the electronic permittivity was typically 5% from the measured one (12 crystals, whose mean errors reached 10%), and the static one typically 7% (15, many measured at room temperature, whose mean errors reached 21%)."}, "notes": ["Perturbation theory here doesn't take r²SCAN with spin, so the electronic permittivity is HSE06's, on the same structure.", "The indices and the reflectance, at normal incidence, hold well below the gap and above the vibrations, and the polarisability is by Clausius and Mossotti's relation. A single permittivity is a mean over directions, and the single index and the reflectance follow from the mean electronic permittivity. The principal indices are listed lowest first, and the birefringence is their spread.", "Tensors have x along a and y in the plane of a and b, and a Born tensor is that of the atom at its site's listed position, with a row for each direction of the field. An element's sites are numbered in the structure's order.", "The listed frequencies are harmonic, at Γ and transverse, with each degenerate set given once. Stability away from Γ wasn't calculated.", "The static permittivity is for a cell that keeps its shape, so it leaves out any part from a piezoelectric strain.", "The remaining notes are on the crystal's structure and ground state.", "r²SCAN binds monovalent Cu in oxides too weakly against divalent Cu and the metal, by about 0.1 eV for each Cu atom in our test against measurement. So it makes Cu₂O unstable against CuO and Cu, though the real one is stable.", "r²SCAN+U can choose the wrong magnetic order, or give one to a crystal that really has none."], "caution": "Some of these results are doubtful; see the notes after them.", "structure": {"cell": {"a": 3.866, "c": 7.622}, "sites": [["Ba", "1a", 0, 0, 0], ["Y", "1a", 0, 0, 0.4782], ["Cu", "1b", 0.5, 0.5, 0.2634], ["Co", "1b", 0.5, 0.5, 0.7228], ["O", "1b", 0.5, 0.5, 0.9567], ["O", "2c", 0.5, 0, 0.2835], ["O", "2c", 0.5, 0, 0.6543]], "relaxed_in": "r²SCAN+U (U = 2.3 eV on Co)", "starting_structure": "a calculated one from the Alexandria database"}, "values": {"static_permittivity": 16.9, "electronic_permittivity": 5.05, "ionic_permittivity": 11.9, "refractive_index": 2.25, "principal_refractive_indices": [2.16, 2.29, 2.29], "birefringence": 0.13, "reflectance_below_the_gap": 0.148, "electronic_polarisability_Å3_per_formula_unit": 15.6, "static_permittivity_tensor": [[15.9, 0, 0], [0, 15.9, 0], [0, 0, 19.0]], "electronic_permittivity_tensor": [[5.25, 0, 0], [0, 5.25, 0], [0, 0, 4.66]], "born_charges_e": [{"site": "Ba", "mean": 2.7, "tensor": [[2.77, 0, 0], [0, 2.77, 0], [0, 0, 2.55]]}, {"site": "Y", "mean": 4.15, "tensor": [[3.79, 0, 0], [0, 3.79, 0], [0, 0, 4.87]]}, {"site": "Cu", "mean": 1.85, "tensor": [[2.47, 0, 0], [0, 2.47, 0], [0, 0, 0.6]]}, {"site": "Co", "mean": 2.86, "tensor": [[3.4, 0, 0], [0, 3.4, 0], [0, 0, 1.79]]}, {"site": "O1", "mean": -1.93, "tensor": [[-1.96, 0, 0], [0, -1.96, 0], [0, 0, -1.87]]}, {"site": "O2", "mean": -2.34, "tensor": [[-2.02, 0, 0], [0, -3.01, 0], [0, 0, -2.0]]}, {"site": "O3", "mean": -2.47, "tensor": [[-2.04, 0, 0], [0, -3.4, 0], [0, 0, -1.97]]}], "infrared_active_frequencies_cm-1": [93, 113, 135, 149, 185, 226, 263, 319, 334, 372, 465, 494, 574, 651], "permittivity_that_each_adds": [0.24, 2.68, 0.27, 0.39, 1.82, 0.21, 0.89, 1.43, 2.18, 0.89, 0.05, 0.31, 0.49, 0.04], "other_optical_frequencies_cm-1": [192, 350], "highest_polar_longitudinal_frequency_cm-1": 666}, "ground_state": {"method": "r²SCAN+U", "program": "dft", "energy_above_hull_meV_per_atom": 1, "magnetic_order": "antiferromagnetic"}, "notes_on_the_results": {"notes": ["Of the 11.9 that the ions add to the mean permittivity, 2.68 comes from the vibration at 113 cm⁻¹ (kinetic energy 63% Ba, 17% O and 13% Cu), 2.18 from that at 334 cm⁻¹ (81% O and 15% Cu) and 1.82 from that at 185 cm⁻¹ (49% Y, 30% Co and 11% O). The lowest vibration that adds 0.1 or more is at 93 cm⁻¹ (60% Ba and 26% Y), and adds 0.24. The polar vibrations' mean frequency, weighted by what each adds and taken over inverse squares, is 176 cm⁻¹.", "The lowest optical vibration's kinetic energy is 60% Ba and 26% Y, and the highest one's 82% O and 17% Co.", "Where the gap without exact exchange is narrow or closed, as it is here, HSE06's electronic permittivity can be far off.", "Whether it has a gap depends on its magnetic state, since it is a metal in at least one other that was tried.", "For comparison, the crystal was relaxed again and calculated wholly in PBEsol, with a U of 3.32 eV on Co and 7 eV on Cu. Its volume there is 1.4% smaller. Its gap on the k-mesh is then 0.84 eV. That gives a mean electronic permittivity of 7.67 and a static one of 21.3, with the lowest vibration at 88 cm⁻¹. That relaxation, and any run in PBEsol with phonons or Berry phases, count in this record's times, but not in its values.", "The remaining notes are on the crystal's structure and ground state.", "One compound that might be among its lowest competing phases, Cu₅Co₁₉O₃₂ (structure by analogy, space group R3m, with 56 atoms in its primitive cell), went uncalculated, so the energy above the hull may be too low.", "The crystal has moments on Cu, which has no U, and in our tests on such compounds the gap in r²SCAN+U was typically a third of HSE06's."]}, "run_times": {"this_property": ["r²SCAN+U finite-difference Γ-point phonons with their ground state (18 atoms, 100 k-points, spin-polarised): 13 min on 16 vCPUs (Intel Xeon).", "r²SCAN+U single point with Berry-phase polarisation, 22 runs (18 atoms, 7×7×7 k-mesh, spin-polarised): 19 s to 2.1 min each on 16 vCPUs, summing to 19 min.", "HSE06 single point (18 atoms, 32 k-points, spin-polarised): 3.4 min on 16 vCPUs (AMD EPYC).", "HSE06 DFPT permittivity and Born charges with their ground state (18 atoms, 32 k-points, further k-points of its own for the field's response, spin-polarised): 4.2 min on 32 vCPUs (AMD EPYC).", "PBEsol+U single point, 6 runs (18 atoms, spin-polarised): from 11 s (32 k-points, light settings) to 41 s (256 k-points) on 4 vCPUs (AMD EPYC), summing to 2.2 min.", "PBEsol+U search for the lowest filling of the orbitals, 2 runs (18 atoms, 16 k-points, spin-polarised, light settings): 15 to 47 s each on 4 vCPUs (AMD EPYC).", "PBEsol+U relaxation (18 atoms, 100 k-points, spin-polarised, 8 steps): 23 s on 16 vCPUs (AMD EPYC).", "PBEsol+U single point with band energies, 2 runs (18 atoms, 200 k-points, spin-polarised): 18 s (bands at 24 k-points) and 27 s (bands at 62 k-points) on 16 vCPUs (AMD EPYC).", "PBEsol+U DFPT Γ-point phonons, permittivity and Born charges with their ground state (18 atoms, 100 k-points, further k-points of its own for the field's response, spin-polarised): 2.5 min on 16 vCPUs (AMD EPYC).", "Together these used 13 vCPU-hours."]}}